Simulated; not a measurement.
{"formula": "CaAc2TcO6", "space_group": "P2_1/c", "property": "altermagnetism and spin splitting", "method": {"name": "r²SCAN", "program": "dft", "known_error": "Its classing of a given order agreed with a second analysis for all 137 antiferromagnets in our tests, so it is as sure as the calculated order and structure."}, "notes": ["These values belong to the calculated collinear order, which may well not be the real one, and another order would have others.", "The values leave out spin–orbit coupling.", "The remaining notes are on the crystal's structure and ground state.", "r²SCAN can choose the wrong magnetic order, or give one to a crystal that really has none."], "caution": "Some of these results are doubtful; see the notes after them.", "values": {"is_altermagnet": false, "largest_spin_moment_within_a_sphere_μB": 1.71, "best_other_order_less_best_altermagnet_meV_per_magnetic_atom": -0.4}, "structure": {"cell": {"a": 5.847, "b": 5.971, "c": 10.142, "beta": 124.94}, "sites": [["Ca", "2a", 0, 0, 0], ["Ac", "4e", 0.2602, 0.0456, 0.7497], ["Tc", "2d", 0.5, 0, 0.5], ["O", "4e", 0.175, 0.0304, 0.2659], ["O", "4e", 0.268, 0.6922, 0.0463], ["O", "4e", 0.3622, 0.2219, 0.0511]], "relaxed_in": "r²SCAN", "starting_structure": "a calculated one from the Alexandria database"}, "ground_state": {"method": "r²SCAN", "program": "dft", "energy_above_hull_meV_per_atom": 0, "magnetic_order": "antiferromagnetic"}, "notes_on_the_results": {"notes": ["In the calculated order, spins are opposed in all of the Tc–Tc pairs at 5.85 Å and in half at 5.88 Å. The real crystal's pattern can be another.", "It isn't an altermagnet, since a translation takes one spin's atoms to the other's, which makes the two spins' bands the same at every k-point. Of the orders that were searched, the best altermagnet lies within 0.5 meV per Tc of it, which is too close to rank. That compares the best order of each sort on the structure and k-points of the search's rougher runs, and so leaves out what each gains by relaxing. The two oppose about the same shares of the near pairs of spins, so a list of orders by those shares may show them as one.", "The remaining notes are on the crystal's structure and ground state.", "Without a U, the gap in r²SCAN of a compound with moments on an open d shell can be several times too narrow."]}}